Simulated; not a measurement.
{"formula": "Ni9SnSb2", "space_group": "P4/mmm", "property": "optical response and colour of a metal", "method": {"name": "r²SCAN", "program": "dft", "known_error": "In our tests on 21 metals, its reflectance near 633 nm missed the measured one by 4 percentage points in the median, but by 19 to 28 in copper, TiN and AuAl₂, and in an earlier test by 38 in VN."}, "notes": ["The spectrum is that of independent particles, without local fields or spin–orbit coupling. The free electrons' damping isn't calculated, but taken as 0.1 eV. The transitions between bands are smeared by 0.1 eV, and their lifetimes, which would smooth peaks and dips, are left out.", "A reflectance is a flat surface's at normal incidence, and the colour is that of its mirror reflection in daylight. They and ε are means over polarisations. The film is free-standing and has that mean ε, and the sunlight is AM1.5G. The sphere is far smaller than the wavelength, and a value for a range is a mean over photon energy.", "The lowest plasmon is taken as the first energy at which ε₁ rises through zero with an ε₂ under 2, or under 5 if that zero is sharp. The strongest peak of energy loss can lie far higher. Over 8 eV ε₁ often grazes zero, so the plasmon can be many eV wide, and another zero could have counted. Its energy hasn't been tested against measurement."], "values": {"unscreened_plasma_energy_of_free_electrons_eV": 3.35, "least_unscreened_plasma_energy_over_polarisations_eV": 3.02, "polarisation_of_plasmon_and_onset": "across c", "lowest_plasmon_eV": 16.69, "interband_onset_eV": null, "reflectance_percent": {"450 nm": 46, "550 nm": 60, "633 nm": 66, "650 nm": 67}, "permittivity_at_633_nm": {"ε1": -11, "ε2": 20}, "interband_ε2": {"0.5 eV": 21, "0.75 eV": 26, "1 eV": 57, "1.25 eV": 56, "1.5 eV": 42, "2 eV": 18, "3 eV": 8.7, "5 eV": 9.0}, "plasmonic_quality_−ε1/ε2_at_633_nm": 0.57, "colour_CIELAB": {"L*": 82, "a*": 1, "b*": 13, "C*": 13}, "sunlight_absorbed_by_an_opaque_piece_percent": 39, "daylight_through_a_10_nm_film_percent": 28, "width_of_hyperbolic_range_eV": 0.0, "absorption_of_a_small_sphere_in_water_um2_per_um3": {"400 to 700 nm": 21, "700 to 1350 nm": 3.0}, "mean_interband_ε2_from_800_to_2500_nm": 43}, "structure": {"cell": {"a": 3.691, "c": 11.057}, "sites": [["Ni", "1a", 0, 0, 0], ["Ni", "2e", 0, 0.5, 0.5], ["Ni", "2g", 0, 0, 0.335], ["Ni", "4i", 0, 0.5, 0.168], ["Sn", "1c", 0.5, 0.5, 0], ["Sb", "2h", 0.5, 0.5, 0.3327]], "relaxed_in": "r²SCAN", "starting_structure": "a calculated one from the Alexandria database"}, "ground_state": {"method": "r²SCAN", "program": "dft", "energy_above_hull_meV_per_atom": 22, "magnetic_order": "none"}, "notes_on_the_results": {"notes": ["The free electrons' plasma energy is 3.35 eV (3.5 across c and 3.0 along c). The plasmon is given for light polarised across c, where the crystal conducts best. That polarisation's ε₁ first rises through zero at 0.54 eV, but with an ε₂ of 29 that is too damped to count as a plasmon. The lowest zero that is sharp, or has little loss, is the plasmon at 16.69 eV.", "Up to 8 eV, the mean ε₂ of the transitions between bands has local peaks of 59 at 1.1 eV and 12 at 3.8 eV. For light polarised across c, the ε₂ of the transitions between bands is already over 1 at 0.3 eV, the lowest energy that is looked at, so no onset is given. A clear window, in which it stays under 1 just above the plasmon, is looked for only where the plasmon lies under 5 eV.", "Between 0.5 and 5 eV, a small sphere of it in water absorbs with its most prominent peak at 3.04 eV, where its cross-section for each volume is 33 μm² per μm³ and ε is −0.22 + 8.6i for the polarisation that absorbs most. By 5 eV that cross-section has risen further, to 46. The sphere's plasmon needs ε₁ near −3.5 and a small ε₂.", "From 5.41 eV to 5.48 eV, ε₁ is negative for one polarisation and positive for another. But to count as hyperbolic it has to be larger in size than ε₂ in both, and no such range is 0.05 eV wide. Within that stretch it comes nearest at 5.46 eV, where ε is 0.18 + 9.7i across c and −0.20 + 9.0i along c."]}, "run_times": {"this_property": ["r²SCAN single point with independent-particle optics (12 atoms, 392 k-points, 200 bands, k·p interpolation between the k-points): 3.2 min on 4 vCPUs (AMD EPYC)."]}}